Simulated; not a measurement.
{"material": "amorphous SiO₂/largely crystalline HfO₂ with an oxide layer of 75% Y and 25% B", "family": "dipole layers between amorphous silica and largely crystalline hafnia", "design": {"dopant": "Y", "codopant": "B", "share": 25}, "added_cations_1e14_per_cm2": {"B": 1.81, "Y": 5.44}, "method": "Learned potentials made this structure. NEP89 quenched the two films, and PET-MAD relaxed them, and then, with every mass set to 25 u, melted the middle of the stack at 5000 K, held it at 3200 K for 4.5 ps, cooled it to 1400 K in 9 ps and then to 100 K, and relaxed it. r²SCAN at 500 eV (PAW, Γ point, dipole correction) then relaxed it for up to 12 steps, towards 0.12 eV/Å. Atoms tagged 0 stayed where the potentials put them, and those tagged 2 moved as one body. The undoped stacks' and crystalline oxides' values were calculated beforehand in the DFT code, with the same PAW files. A threshold shift is the vacuum step of a blank, which is the same stack with a layer of HfO₂, less this stack's.", "check_against_measurements": "This method missed its check: for six elements, differences between mean shifts were 0.32 V off, where 0.25 was allowed and predicting no change gives 0.44. That supports a large change's direction, and not its size. The other quantities are unchecked. No measured shift was compared for B. Measured with Y alone, in other stacks: −0.14 V for 0.1 nm of its oxide, and −0.22 V for 0.7 nm (Zheng et al., IEEE Transactions on Electron Devices, 2022).", "limits": "There is no silicon channel, gate metal or fixed charge, and the layer was put at the interface by hand. The potentials have no explicit long-range electrostatics. PET-MAD's energies favour large dipoles more than r²SCAN's do, so it probably exaggerates differences between layers. The slab's free faces can set its gap. The melt's height is fixed by an assumed volume for each oxide, which the added thickness mostly repeats.", "note": "This is one small glass. Its step scatters from glass to glass by 0.6 to 1.2 V, depending on the layer, so only the mean of many is a prediction. A state's shares are as the DFT code divides it among the atoms, and another division would give other shares.", "zero_of_the_shifts": "The blank only adds HfO₂ to HfO₂, which should shift nothing, yet its vacuum step lies 0.26 ± 0.05 V from that of the stack with no layer, for an unknown cause. So the zero of these shifts is unsure by about that much, and those from the blank were mostly more negative than the measured ones.", "threshold_shift_of_all_cells_V": {"mean": -0.289, "standard_error": 0.069, "cells": 127, "mean_from_the_stack_with_no_layer": -0.021}, "r2SCAN": {"vacuum_step_hafnia_less_silica_eV": 0.541, "slab_gap_eV": 3.168, "highest_filled_state_shares": {"O": 0.96, "Si": 0.0, "Hf": 0.04, "Y": 0.0, "B": 0.0}, "lowest_empty_state_shares": {"O": 0.57, "Si": 0.14, "Hf": 0.01, "Y": 0.27, "B": 0.0}, "threshold_shift_V": -1.289, "largest_force_left_eV_per_angstrom": 0.116, "dopants": {"B": {"effective_coordination_number": 2.96, "oxygen_bond_angstrom": 1.37, "share_of_its_oxygens_on_Si": 0.33, "share_of_its_oxygens_on_Hf": 0.5}, "Y": {"effective_coordination_number": 5.19, "oxygen_bond_angstrom": 2.267, "share_of_its_oxygens_on_Si": 0.36, "share_of_its_oxygens_on_Hf": 0.68}}, "Si_O_Si_bridges": 42, "oxygens_on_one_Si": 12, "O_O_bonds": 0}, "structure_from_the_learned_potentials": {"cell_angstrom": [10.5, 10.5, 29.0], "elements": "O Si Si O Si Si O O O O O O O O Si Si O Si O O Si O Si O O O O O O O O O Si Si Si Si O Si O O O O O O O O O Si Si Si O O Si O Si Si Si O O Si O Si O O O O O O O O Si O O O O Hf O Hf Hf O O Hf O O Hf O O O O O O O O O Hf O O O O Hf Hf O Hf Hf Hf O O Hf O Hf O O Hf Hf Hf O Hf O Hf Hf O Hf O O O O O O O O O O O O Hf O O Hf O O Hf Hf O O Y Y O O Y O O Y Y O B O O O Y O O O B O", "tags": "00111101010010011110101010000111100000111001111110000100010111100000100121211221211121122222111212121221122221222221121211111112212111122221121211111111111111111111", "positions_angstrom": [[3.792, 8.636, 7.703], [7.759, 6.128, 5.97], [9.725, 1.128, 9.464], [4.907, 9.419, 12.204], [10.363, 8.825, 8.897], [1.556, 10.19, 10.851], [2.529, 9.743, 5.774], [3.82, 5.367, 9.82], [0.84, 8.974, 7.577], [9.76, 7.306, 9.082], [9.82, 1.981, 8.106], [0.315, 0.647, 6.086], [0.862, 8.84, 10.185], [5.934, 2.507, 5.68], [5.158, 8.145, 8.444], [6.043, 10.492, 11.785], [7.35, 2.62, 14.788], [3.166, 1.275, 9.149], [6.079, 1.243, 12.777], [5.305, 6.587, 8.062], [0.609, 9.434, 13.558], [7.894, 6.068, 7.581], [4.581, 5.348, 13.082], [7.062, 10.428, 5.634], [6.551, 3.062, 9.686], [6.581, 5.103, 5.522], [7.075, 1.338, 7.832], [5.059, 8.904, 5.397], [7.426, 7.683, 5.561], [5.218, 8.225, 10.035], [2.908, 7.817, 11.27], [6.11, 0.502, 10.251], [7.92, 3.519, 10.454], [0.003, 4.905, 6.109], [1.467, 10.311, 6.859], [2.9, 5.617, 5.903], [6.392, 8.9, 7.702], [5.436, 4.038, 5.987], [4.377, 4.03, 12.035], [3.288, 5.174, 14.047], [8.783, 2.036, 10.456], [0.161, 3.307, 5.956], [8.515, 2.015, 5.783], [7.729, 3.722, 12.019], [1.538, 10.138, 12.445], [0.561, 0.909, 10.36], [2.973, 2.618, 10.086], [8.202, 9.07, 13.244], [6.089, 1.611, 9.078], [7.073, 1.446, 6.213], [10.377, 5.223, 7.708], [4.625, 1.343, 8.411], [3.629, 8.592, 6.067], [8.71, 4.792, 9.721], [6.535, 8.962, 6.063], [9.963, 1.967, 6.486], [4.356, 5.309, 8.327], [2.351, 2.687, 12.848], [9.2, 5.596, 5.388], [2.877, 3.461, 11.53], [3.0, 0.035, 10.214], [4.468, 8.023, 11.477], [9.324, 10.071, 9.029], [1.372, 5.433, 5.435], [4.016, 4.548, 5.316], [2.956, 5.472, 7.529], [5.168, 4.098, 7.603], [2.117, 0.875, 7.933], [9.555, 10.043, 13.386], [3.246, 7.139, 5.495], [9.157, 5.873, 8.561], [7.524, 9.793, 11.966], [4.406, 7.444, 23.684], [5.923, 4.596, 17.56], [0.909, 10.258, 23.639], [8.179, 2.568, 16.75], [8.638, 7.558, 12.859], [0.908, 3.638, 22.149], [4.409, 8.89, 22.162], [2.707, 3.203, 17.924], [6.161, 5.053, 21.667], [0.846, 2.656, 17.462], [0.644, 4.783, 17.761], [6.652, 1.845, 17.896], [4.408, 3.637, 22.151], [9.71, 1.259, 16.328], [4.177, 6.213, 17.094], [6.16, 10.303, 21.677], [0.908, 5.003, 23.624], [7.906, 10.257, 23.638], [7.91, 5.004, 23.624], [2.659, 5.052, 21.668], [7.896, 4.014, 20.022], [9.258, 6.41, 18.814], [2.63, 10.152, 19.432], [7.906, 2.2, 23.68], [1.743, 4.67, 11.488], [7.906, 7.444, 23.683], [5.975, 9.267, 17.564], [6.157, 6.3, 23.254], [7.466, 8.422, 16.351], [4.406, 2.198, 23.682], [0.908, 8.891, 22.164], [0.231, 9.998, 16.804], [9.826, 4.495, 19.5], [2.659, 2.523, 21.867], [9.658, 7.777, 21.872], [7.908, 8.891, 22.163], [9.657, 10.303, 21.682], [6.186, 4.97, 19.641], [6.157, 7.776, 21.871], [2.658, 10.304, 21.68], [9.657, 6.298, 23.254], [9.656, 1.056, 23.263], [2.658, 6.299, 23.254], [0.857, 9.033, 19.984], [10.148, 6.172, 16.668], [0.908, 2.2, 23.679], [9.611, 8.316, 19.256], [6.158, 1.052, 23.261], [1.275, 0.67, 18.055], [1.031, 4.148, 13.758], [6.361, 6.778, 16.624], [1.343, 3.135, 15.55], [2.837, 8.909, 17.93], [0.278, 8.015, 17.398], [8.812, 9.424, 17.531], [9.657, 2.524, 21.868], [4.412, 10.256, 23.636], [4.175, 0.951, 18.934], [4.409, 5.003, 23.624], [4.407, 9.102, 19.969], [0.858, 3.55, 20.097], [9.464, 2.874, 18.289], [4.58, 8.01, 18.202], [9.659, 5.052, 21.667], [6.156, 2.524, 21.868], [7.907, 3.639, 22.15], [2.659, 7.778, 21.872], [4.746, 3.669, 19.848], [4.63, 2.668, 18.03], [2.658, 1.054, 23.262], [7.911, 9.022, 20.005], [0.908, 7.444, 23.683], [1.963, 6.336, 10.169], [5.156, 2.764, 14.098], [8.758, 4.486, 16.223], [1.074, 9.738, 15.036], [2.758, 4.753, 16.273], [10.026, 5.682, 13.034], [0.948, 5.682, 15.249], [8.139, 4.885, 14.148], [8.414, 1.772, 13.059], [5.89, 4.887, 13.933], [9.925, 7.01, 13.06], [9.828, 3.203, 13.643], [4.979, 6.746, 12.352], [8.752, 7.117, 15.528], [6.299, 0.037, 19.395], [0.494, 7.859, 13.185], [5.589, 6.77, 19.343], [7.309, 9.287, 14.556], [5.518, 5.813, 17.058], [4.4, 2.963, 16.016]]}, "structure_after_r2SCAN": {"cell_angstrom": [10.5, 10.5, 29.0], "elements": "O Si Si O Si Si O O O O O O O O Si Si O Si O O Si O Si O O O O O O O O O Si Si Si Si O Si O O O O O O O O O Si Si Si O O Si O Si Si Si O O Si O Si O O O O O O O O Si O O O O Hf O Hf Hf O O Hf O O Hf O O O O O O O O O Hf O O O O Hf Hf O Hf Hf Hf O O Hf O Hf O O Hf Hf Hf O Hf O Hf Hf O Hf O O O O O O O O O O O O Hf O O Hf O O Hf Hf O O Y Y O O Y O O Y Y O B O O O Y O O O B O", "tags": "00111101010010011110101010000111100000111001111110000100010111100000100121211221211121122222111212121221122221222221121211111112212111122221121211111111111111111111", "positions_angstrom": [[3.792, 8.636, 7.703], [7.759, 6.128, 5.97], [9.792, 1.085, 9.443], [5.087, 9.461, 12.225], [10.399, 8.778, 8.903], [1.66, 10.134, 10.752], [2.529, 9.743, 5.774], [3.748, 5.389, 9.812], [0.84, 8.974, 7.577], [9.727, 7.308, 9.086], [9.82, 1.981, 8.106], [0.315, 0.647, 6.086], [0.946, 8.769, 10.157], [5.934, 2.507, 5.68], [5.158, 8.145, 8.444], [6.306, 10.41, 11.734], [7.75, 2.731, 14.682], [3.202, 1.228, 9.131], [6.604, 1.083, 12.78], [5.305, 6.587, 8.062], [0.797, 9.265, 13.319], [7.894, 6.068, 7.581], [5.021, 5.342, 12.967], [7.062, 10.428, 5.634], [6.635, 3.03, 9.722], [6.581, 5.103, 5.522], [7.075, 1.338, 7.832], [5.059, 8.904, 5.397], [7.426, 7.683, 5.561], [5.272, 8.268, 10.017], [3.078, 7.843, 11.429], [6.144, 0.505, 10.243], [8.038, 3.443, 10.478], [0.003, 4.905, 6.109], [1.467, 10.311, 6.859], [2.9, 5.617, 5.903], [6.392, 8.9, 7.702], [5.436, 4.038, 5.987], [4.837, 4.064, 11.85], [3.761, 5.06, 13.935], [8.876, 1.96, 10.446], [0.161, 3.307, 5.956], [8.515, 2.015, 5.783], [7.987, 3.617, 12.05], [1.707, 10.147, 12.337], [0.676, 0.866, 10.273], [3.161, 2.532, 10.119], [8.386, 8.845, 12.924], [6.102, 1.614, 9.084], [7.073, 1.446, 6.213], [10.377, 5.223, 7.708], [4.625, 1.343, 8.411], [3.629, 8.592, 6.067], [8.742, 4.757, 9.704], [6.535, 8.962, 6.063], [9.963, 1.967, 6.486], [4.356, 5.309, 8.327], [3.176, 2.459, 12.91], [9.2, 5.596, 5.388], [3.364, 3.329, 11.553], [3.096, -0.072, 10.105], [4.643, 8.07, 11.507], [9.378, 10.037, 9.04], [1.372, 5.433, 5.435], [4.016, 4.548, 5.316], [2.956, 5.472, 7.529], [5.168, 4.098, 7.603], [2.117, 0.875, 7.933], [9.737, 9.818, 13.084], [3.246, 7.139, 5.495], [9.157, 5.873, 8.561], [7.65, 9.476, 11.643], [5.101, 7.203, 23.355], [6.687, 4.349, 17.244], [1.603, 10.018, 23.31], [8.695, 2.536, 16.526], [8.856, 7.34, 12.558], [1.603, 3.398, 21.82], [5.103, 8.649, 21.833], [3.487, 3.361, 17.861], [6.855, 4.813, 21.339], [1.708, 2.576, 17.676], [1.303, 4.829, 17.58], [7.28, 1.656, 17.695], [5.102, 3.397, 21.822], [9.721, 0.979, 15.692], [4.966, 5.983, 16.729], [6.855, 10.062, 21.349], [1.602, 4.763, 23.295], [8.6, 10.017, 23.31], [8.605, 4.764, 23.295], [3.353, 4.811, 21.339], [8.59, 3.782, 19.679], [9.799, 6.269, 18.545], [3.247, 9.861, 19.095], [8.6, 1.959, 23.351], [2.116, 4.365, 11.724], [8.6, 7.204, 23.354], [6.498, 9.019, 17.233], [6.852, 6.059, 22.925], [8.002, 8.278, 16.031], [5.1, 1.957, 23.353], [1.603, 8.651, 21.836], [0.49, 10.018, 16.494], [10.443, 4.4, 19.208], [3.353, 2.283, 21.538], [10.353, 7.536, 21.544], [8.602, 8.65, 21.834], [10.351, 10.063, 21.354], [6.873, 4.751, 19.33], [6.852, 7.536, 21.542], [3.352, 10.064, 21.351], [10.352, 6.058, 22.925], [10.351, 0.816, 22.934], [3.352, 6.059, 22.925], [1.525, 8.799, 19.692], [10.656, 6.074, 16.395], [1.602, 1.959, 23.35], [10.243, 8.169, 18.964], [6.852, 0.812, 22.932], [1.742, 0.491, 17.751], [1.58, 3.819, 13.805], [7.175, 6.49, 16.259], [1.936, 2.931, 15.605], [3.439, 8.564, 17.664], [0.736, 8.01, 17.123], [9.225, 9.331, 17.314], [10.351, 2.284, 21.54], [5.106, 10.015, 23.307], [4.677, 0.738, 18.507], [5.103, 4.763, 23.296], [5.064, 8.903, 19.645], [1.472, 3.232, 19.675], [10.17, 2.775, 17.869], [5.195, 7.735, 17.928], [10.353, 4.811, 21.338], [6.85, 2.284, 21.539], [8.601, 3.398, 21.821], [3.353, 7.537, 21.543], [5.481, 3.422, 19.572], [5.284, 2.458, 17.748], [3.352, 0.814, 22.933], [8.534, 8.822, 19.716], [1.602, 7.204, 23.354], [1.963, 6.253, 10.746], [5.555, 2.73, 13.866], [9.341, 4.51, 15.985], [1.292, 9.5, 14.79], [3.285, 4.732, 16.161], [10.383, 5.564, 12.551], [1.415, 5.49, 14.97], [8.569, 4.848, 13.924], [8.86, 1.614, 13.232], [6.336, 4.925, 13.792], [10.166, 6.859, 12.696], [10.316, 3.088, 13.52], [5.276, 6.782, 12.27], [9.437, 7.17, 15.154], [6.938, -0.225, 19.076], [0.736, 7.73, 12.79], [6.262, 6.538, 19.056], [7.534, 9.046, 14.259], [6.294, 5.564, 16.704], [4.904, 2.833, 15.811]]}, "run_times": ["melt and quench of 2 cells with the learned potential PET-MAD, 64 runs (164 atoms): 1,966 to 5,581 s each on 4 vCPUs (AMD EPYC, Intel Xeon).", "r²SCAN relaxation, 127 runs (164 atoms): 121 to 955 s each on 16 vCPUs (AMD EPYC, Intel Xeon).", "HSE06 single point, 4 runs (164 atoms): 541 to 671 s each on 16 vCPUs (AMD EPYC)."]}